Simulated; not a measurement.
{"material": "amorphous SiO₂/largely crystalline HfO₂ with an oxide layer of 50% Nd and 50% Sc, at 3.6×10¹⁴ cations/cm²", "family": "thinner and thicker dipole layers between amorphous silica and largely crystalline hafnia", "design": {"dopant": "Sc", "codopant": "Nd", "share": 50, "cations": 4}, "added_cations_1e14_per_cm2": {"Nd": 1.81, "Sc": 1.81}, "method": "Learned potentials made this structure. NEP89 quenched the two films, and PET-MAD relaxed them, and then, with every mass set to 25 u, melted the middle of the stack at 5000 K, held it at 3200 K for 4.5 ps, cooled it to 1400 K in 9 ps and then to 100 K, and relaxed it. r²SCAN in our DFT code at 500 eV (PAW, Γ point, dipole correction) then relaxed it for up to 12 steps, towards 0.12 eV/Å. Atoms tagged 0 stayed where the potentials put them, and those tagged 2 moved as one body. The undoped stacks' and crystalline oxides' values were calculated beforehand in our DFT code, with the same PAW files. A threshold shift is the vacuum step of a blank, which is the same stack with a layer of HfO₂, less this stack's. The learned potential is poor for open 4f shells, so it melted La in place of Nd, and only the DFT relaxation tells the two apart. There Nd is trivalent, with its 4f electrons held in the core, so their levels are left out of the gap. The blank's layer has as many cations as this one. What HSE06 adds to the blank is taken from a blank with eight. No cell was tested for whether bonds still join the silica to the hafnia.", "check_against_measurements": "At this dose the method failed its check. With La, Al and Y, mean shifts from the blank were 0.165 V off, where predicting no shift gives 0.166, though the three came out in the measured order. From the stack with no layer, which wasn't the check's zero, they were 0.05 V off. The measured values were interpolated or scaled from other doses, and the other elements and quantities are unchecked at this one. No measured shift was compared for Nd. Measured with Sc alone, in other stacks: −0.05 V for a whole film of its oxide, with fixed charge taken out (Adachi et al., ECS Transactions 11(4), 157, 2007).", "limits": "There is no silicon channel, gate metal or fixed charge, and the layer was put at the interface by hand. The potentials have no explicit long-range electrostatics. PET-MAD's energies favour large dipoles more than r²SCAN's do, so it probably exaggerates differences between layers. The slab's free faces can set its gap. The melt's height is fixed by an assumed volume for each oxide, which the added thickness mostly repeats.", "note": "This is one small glass. Its step scatters from glass to glass by 0.6 to 1.2 V, depending on the layer, so only the mean of many is a prediction. A state's shares are as our DFT code divides it among the atoms, and another division would give other shares.", "caution": "Some of these results are doubtful; see the notes after them.", "zero_of_the_shifts": "The blank only adds HfO₂ to HfO₂, which should shift nothing, yet its vacuum step lies 0.21 ± 0.05 V from that of the stack with no layer, for an unknown cause. So the zero of these shifts is unsure by about that much, and those from the blank were mostly more negative than the measured ones.", "threshold_shift_of_all_cells_V": {"mean": -0.239, "standard_error": 0.07, "cells": 127, "mean_from_the_stack_with_no_layer": -0.028}, "r2SCAN": {"vacuum_step_hafnia_less_silica_eV": -1.444, "slab_gap_eV": 4.283, "highest_filled_state_shares": {"Si": 0.0, "O": 0.93, "Hf": 0.04, "Sc": 0.0, "Nd": 0.03}, "lowest_empty_state_shares": {"Si": 0.0, "O": 0.4, "Hf": 0.6, "Sc": 0.0, "Nd": 0.0}, "threshold_shift_V": 0.087, "largest_force_left_eV_per_angstrom": 0.09, "dopants": {"Nd": {"effective_coordination_number": 4.72, "oxygen_bond_angstrom": 2.371, "share_of_its_oxygens_on_Si": 0.67, "share_of_its_oxygens_on_Hf": 0.58}, "Sc": {"effective_coordination_number": 4.89, "oxygen_bond_angstrom": 2.049, "share_of_its_oxygens_on_Si": 0.5, "share_of_its_oxygens_on_Hf": 0.7}}, "Si_O_Si_bridges": 40, "oxygens_on_one_Si": 15, "O_O_bonds": 0}, "structure_from_the_learned_potentials": {"cell_angstrom": [10.5, 10.5, 28.0], "elements": "Si Si O O O O Si Si O Si Si Si O O Si O O O O O Si Si Si O Si Si O O Si Si O Si O O O O O Si Si O O O O O O O O O O O Si O Si O O O Si O O O Si O O O O O O O O Si Si O O O O O O O O Hf Hf O Hf Hf O O Hf O O Hf Hf O O O Hf O O O O O O O Hf O O Hf Hf Hf Hf O O Hf Hf O O O Hf Hf O O O O O O Hf O O Hf Hf O O O O Hf O O Hf O O O Hf O Hf O O O O Sc O Sc O Nd O Nd", "tags": "0101000101110111110101010110000011101111000110111011010110100001100110101222221122222221122112121212111111122221122122211121221212122111112211111111111111", "positions_angstrom": [[0.085, 1.847, 6.441], [1.038, 8.092, 9.459], [5.733, 1.923, 9.103], [9.518, 2.108, 12.285], [9.48, 2.924, 5.809], [9.494, 8.159, 6.38], [8.336, 3.964, 6.436], [1.687, 8.478, 12.54], [6.788, 7.422, 6.151], [3.058, 3.24, 11.672], [6.898, 1.189, 9.939], [3.312, 1.618, 14.155], [6.843, 3.628, 5.862], [6.508, 8.427, 11.808], [5.562, 9.182, 10.635], [3.354, 4.554, 12.545], [6.584, 10.101, 9.775], [0.727, 7.323, 13.318], [8.656, 5.58, 6.332], [8.364, 10.207, 12.71], [0.212, 9.227, 6.732], [10.314, 3.365, 11.664], [4.4, 2.756, 8.708], [9.951, 4.8, 12.46], [8.275, 7.118, 6.812], [8.891, 7.189, 9.817], [1.294, 8.639, 10.959], [4.267, 8.167, 5.369], [3.259, 9.254, 6.119], [3.869, 7.798, 8.488], [1.657, 8.867, 6.008], [5.261, 3.991, 6.123], [5.625, 2.458, 18.783], [8.292, 6.073, 10.827], [1.313, 9.816, 13.325], [4.216, 2.88, 5.498], [4.565, 10.018, 11.537], [8.11, 1.36, 12.697], [8.073, 8.771, 12.077], [3.642, 3.173, 10.119], [1.594, 2.156, 5.891], [10.28, 0.24, 6.244], [2.362, 7.375, 8.916], [4.871, 8.036, 9.732], [3.59, 0.01, 14.547], [8.092, 7.309, 8.433], [8.38, 1.487, 9.365], [3.582, 1.968, 12.579], [7.378, 5.079, 13.147], [3.715, 9.208, 7.69], [8.564, 5.714, 12.382], [8.842, 8.581, 10.667], [5.203, 6.975, 6.048], [8.718, 7.474, 13.056], [8.313, 3.641, 8.017], [7.592, 1.941, 14.073], [6.184, 7.566, 15.706], [0.012, 2.103, 8.042], [10.443, 6.891, 9.521], [4.516, 6.73, 7.488], [3.172, 1.799, 6.168], [5.078, 5.465, 5.423], [3.427, 1.845, 7.779], [1.4, 3.148, 11.674], [9.844, 3.606, 10.141], [3.462, 0.288, 5.612], [4.916, 3.97, 7.735], [4.242, 2.561, 15.097], [6.99, 1.608, 11.512], [9.313, 2.744, 8.91], [9.955, 7.628, 14.333], [0.502, 9.185, 8.35], [2.701, 0.828, 16.976], [4.283, 4.248, 20.818], [1.806, 2.492, 22.576], [4.616, 5.997, 22.63], [9.865, 2.49, 22.63], [1.807, 5.995, 22.576], [4.979, 7.874, 16.884], [9.428, 5.834, 17.208], [3.173, 9.494, 21.103], [7.055, 9.496, 22.574], [5.76, 7.743, 22.204], [0.509, 4.24, 22.205], [4.283, 0.745, 20.819], [1.755, 7.745, 20.617], [0.508, 7.741, 22.204], [5.629, 5.981, 18.604], [8.066, 0.801, 17.052], [0.511, 0.74, 22.206], [8.424, 9.493, 21.103], [9.754, 6.259, 15.144], [5.247, 0.7, 17.004], [9.535, 0.742, 20.818], [4.121, 2.431, 17.299], [7.006, 7.741, 20.617], [1.748, 1.767, 14.577], [1.806, 9.492, 22.576], [0.095, 0.717, 16.723], [7.057, 5.996, 22.577], [0.055, 4.126, 16.875], [5.511, 9.463, 18.783], [6.733, 4.219, 18.498], [7.514, 7.776, 16.695], [2.126, 8.844, 16.613], [1.33, 7.835, 18.435], [1.475, 4.189, 18.468], [3.172, 5.997, 21.103], [5.758, 0.743, 22.205], [4.615, 9.493, 22.63], [7.053, 2.492, 22.575], [3.98, 9.647, 17.31], [1.386, 10.355, 15.258], [9.866, 5.991, 22.628], [1.755, 4.244, 20.62], [10.0, 9.047, 15.093], [8.422, 2.49, 21.104], [8.423, 5.992, 21.102], [4.613, 2.497, 22.631], [8.051, 9.404, 18.92], [2.875, 2.464, 18.987], [2.991, 6.319, 15.54], [9.533, 4.239, 20.819], [8.171, 2.546, 18.972], [3.173, 2.496, 21.103], [7.005, 0.743, 20.618], [0.307, 2.437, 18.726], [5.758, 4.245, 22.206], [9.328, 2.425, 17.308], [7.003, 4.245, 20.62], [8.009, 4.068, 16.846], [1.756, 0.746, 20.618], [9.534, 7.742, 20.816], [6.613, 7.769, 18.59], [0.28, 9.592, 18.784], [2.892, 6.192, 18.691], [6.693, 0.688, 18.514], [6.058, 8.611, 14.537], [4.284, 7.745, 20.816], [9.865, 9.491, 22.629], [1.406, 0.732, 18.55], [8.146, 5.963, 18.857], [4.128, 5.77, 17.039], [0.397, 5.89, 18.675], [5.333, 4.06, 16.95], [10.146, 7.706, 17.324], [5.85, 6.022, 15.49], [9.291, 9.53, 17.23], [2.811, 4.089, 16.988], [4.566, 9.176, 13.317], [3.156, 7.912, 12.83], [6.363, 3.781, 14.703], [2.864, 9.506, 18.982], [1.878, 5.148, 14.206]]}, "structure_after_r2SCAN": {"cell_angstrom": [10.5, 10.5, 28.0], "elements": "Si Si O O O O Si Si O Si Si Si O O Si O O O O O Si Si Si O Si Si O O Si Si O Si O O O O O Si Si O O O O O O O O O O O Si O Si O O O Si O O O Si O O O O O O O O Si Si O O O O O O O O Hf Hf O Hf Hf O O Hf O O Hf Hf O O O Hf O O O O O O O Hf O O Hf Hf Hf Hf O O Hf Hf O O O Hf Hf O O O O O O Hf O O Hf Hf O O O O Hf O O Hf O O O Hf O Hf O O O O Sc O Sc O Nd O Nd", "tags": "0101000101110111110101010110000011101111000110111011010110100001100110101222221122222221122112121212111111122221122122211121221212122111112211111111111111", "positions_angstrom": [[0.085, 1.847, 6.441], [1.02, 8.066, 9.414], [5.733, 1.923, 9.103], [9.511, 2.064, 12.226], [9.48, 2.924, 5.809], [9.494, 8.159, 6.38], [8.336, 3.964, 6.436], [1.679, 8.437, 12.429], [6.788, 7.422, 6.151], [2.999, 3.233, 11.617], [6.905, 1.182, 9.916], [3.268, 1.57, 13.947], [6.843, 3.628, 5.862], [6.519, 8.416, 11.718], [5.609, 9.184, 10.534], [3.18, 4.451, 12.645], [6.644, 10.092, 9.688], [0.739, 7.266, 13.172], [8.656, 5.58, 6.332], [8.349, 10.182, 12.69], [0.212, 9.227, 6.732], [10.287, 3.333, 11.615], [4.4, 2.756, 8.708], [9.939, 4.745, 12.46], [8.275, 7.118, 6.812], [8.906, 7.158, 9.797], [1.257, 8.643, 10.883], [4.267, 8.167, 5.369], [3.259, 9.254, 6.119], [3.869, 7.798, 8.488], [1.657, 8.867, 6.008], [5.261, 3.991, 6.123], [5.474, 2.38, 18.511], [8.303, 6.027, 10.786], [1.245, 9.792, 13.161], [4.216, 2.88, 5.498], [4.613, 10.059, 11.396], [8.108, 1.335, 12.671], [8.073, 8.754, 12.026], [3.638, 3.247, 10.088], [1.594, 2.156, 5.891], [10.28, 0.24, 6.244], [2.362, 7.375, 8.916], [4.904, 8.009, 9.698], [3.508, -0.031, 14.365], [8.092, 7.309, 8.433], [8.392, 1.492, 9.374], [3.552, 1.888, 12.383], [7.355, 5.037, 13.08], [3.715, 9.208, 7.69], [8.55, 5.674, 12.337], [8.875, 8.552, 10.644], [5.203, 6.975, 6.048], [8.69, 7.427, 12.985], [8.313, 3.641, 8.017], [7.641, 1.954, 14.055], [6.031, 7.41, 15.424], [0.012, 2.103, 8.042], [10.446, 6.847, 9.465], [4.516, 6.73, 7.488], [3.172, 1.799, 6.168], [5.078, 5.465, 5.423], [3.427, 1.845, 7.779], [1.354, 3.076, 11.565], [9.804, 3.648, 10.121], [3.462, 0.288, 5.612], [4.916, 3.97, 7.735], [4.247, 2.465, 14.875], [6.971, 1.573, 11.504], [9.313, 2.744, 8.91], [9.981, 7.57, 14.17], [0.502, 9.185, 8.35], [2.582, 0.765, 16.724], [4.108, 4.176, 20.522], [1.632, 2.42, 22.279], [4.44, 5.925, 22.333], [9.69, 2.418, 22.334], [1.632, 5.923, 22.28], [4.85, 7.794, 16.596], [9.252, 5.784, 16.944], [2.998, 9.422, 20.806], [6.88, 9.424, 22.278], [5.586, 7.671, 21.908], [0.334, 4.168, 21.909], [4.108, 0.673, 20.522], [1.58, 7.673, 20.321], [0.333, 7.669, 21.908], [5.442, 5.911, 18.338], [7.938, 0.72, 16.791], [0.336, 0.668, 21.909], [8.248, 9.421, 20.806], [9.788, 6.179, 14.946], [5.118, 0.616, 16.742], [9.36, 0.67, 20.521], [4.004, 2.354, 17.036], [6.831, 7.669, 20.321], [1.716, 1.813, 14.381], [1.632, 9.42, 22.279], [-0.034, 0.703, 16.448], [6.882, 5.924, 22.281], [-0.082, 4.054, 16.524], [5.36, 9.368, 18.501], [6.564, 4.159, 18.225], [7.369, 7.408, 16.412], [1.975, 8.81, 16.358], [1.18, 7.756, 18.149], [1.313, 4.108, 18.157], [2.997, 5.925, 20.807], [5.583, 0.671, 21.909], [4.44, 9.421, 22.333], [6.878, 2.42, 22.278], [3.853, 9.566, 17.039], [1.3, 10.344, 15.052], [9.691, 5.919, 22.331], [1.58, 4.172, 20.323], [9.953, 8.989, 14.919], [8.247, 2.418, 20.807], [8.248, 5.92, 20.806], [4.438, 2.425, 22.334], [7.891, 9.311, 18.604], [2.709, 2.416, 18.694], [2.612, 6.288, 15.443], [9.358, 4.167, 20.522], [8.014, 2.498, 18.662], [2.998, 2.424, 20.806], [6.83, 0.671, 20.322], [0.132, 2.39, 18.424], [5.583, 4.173, 21.91], [9.16, 2.373, 16.99], [6.828, 4.173, 20.323], [7.831, 4.039, 16.543], [1.58, 0.674, 20.321], [9.359, 7.67, 20.519], [6.461, 7.66, 18.303], [0.143, 9.55, 18.499], [2.719, 6.09, 18.432], [6.549, 0.595, 18.227], [6.054, 8.572, 14.366], [4.109, 7.673, 20.52], [9.69, 9.419, 22.333], [1.257, 0.692, 18.271], [7.975, 5.88, 18.608], [3.928, 5.707, 16.744], [0.227, 5.792, 18.378], [5.175, 4.01, 16.694], [9.957, 7.651, 17.123], [5.507, 5.936, 15.121], [9.205, 9.508, 16.974], [2.642, 3.976, 16.638], [4.575, 9.184, 13.148], [3.174, 7.957, 12.682], [6.253, 3.736, 14.536], [2.715, 9.431, 18.7], [1.573, 4.815, 14.295]]}, "notes_on_the_results": {"known_limit": "Where our DFT code holds a lanthanide's 4f shell in the core, it uses pslibrary's PAW files with an added f projector. That projector was set by agreement with VASP, so a repeat in VASP isn't wholly independent. "}, "run_times": ["melt and quench of 2 cells with the learned potential PET-MAD, 64 runs (154 atoms): 2,997 to 4,966 s each on 4 vCPUs (AMD EPYC, Intel Xeon).", "r²SCAN relaxation in our DFT code, 128 runs (154 atoms): 98 to 805 s each on 16 vCPUs (AMD EPYC, Intel Xeon).", "HSE06 single point in our DFT code, 4 runs (154 atoms): 372 to 585 s each on 16 vCPUs (AMD EPYC)."]}